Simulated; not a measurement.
{"formula": "TiBr4", "space_group": "Pa-3", "property": "relaxed structure and ground state", "method": {"name": "OFR2", "program": "VASP 6.6.1", "in_general": "The crystal is relaxed with density functional theory in VASP, a plane-wave PAW code, using OFR2, a meta-GGA functional that takes the density's Laplacian in place of the orbitals' kinetic energy, with spin. DFT starts from a learned potential's guess (PET-MAD or PET-OMat) where that lies near the starting structure, and from the starting structure too where the guess goes far. A few collinear magnetic orders are tried wherever a moment survives, and the relaxation keeps the starting symmetry unless such an order lowers it. All this is at 0 K, for perfectly ordered crystals, without zero-point energy, spin–orbit coupling, a Hubbard U or long-range dispersion forces. VASP gives the energies, forces and stresses, and our own optimiser moves the atoms and the cell, with the stress corrected for the finite cutoff. In our tests 14 of 17 magnets with up to four atoms gave a result, for 4 to 38 core-hours each, and most larger ones hadn't after three hours on 16 CPUs. Its stress missed its energy's slope by enough to move the volumes of elemental H, Mn and Fe by 4 to 5%, and its forces on Zr were noisy by up to 0.08 eV/Å. Two elements that it doesn't take here converged in it to energies that seem too low by over 0.1 eV per atom, and a compound could do the same.", "caveats": ["In our tests this functional took one or more elements, which it isn't run on, to energies that seem too low by over 0.1 eV per atom. A compound could do the same."]}, "structure": {"cell": {"a": 11.125}, "sites": [["Ti", "8c", 0.1295, 0.1295, 0.1295], ["Br", "8c", 0.2495, 0.2495, 0.2495], ["Br", "24d", 0.0069, 0.2492, 0.0113]], "relaxed_in": "OFR2", "starting_structure": "a measured one from the Crystallography Open Database", "before_relaxation": {"space_group": "Pa-3", "cell": {"a": 11.258}, "sites": [["Ti", "8c", 0.1311, 0.1311, 0.1311], ["Br", "8c", 0.248, 0.248, 0.248], ["Br", "24d", 0.0094, 0.2482, 0.0165]]}}, "values": {"volume_Å3_per_atom": 34.42, "density_g_per_cm3": 3.55, "formation_energy_eV_per_atom": -1.243, "band_gap_eV": 2.83, "least_direct_gap_eV": 2.83, "magnetic_order": "none"}, "measured": ["Measured at an unlisted temperature: a = 11.258 Å (Zhurnal Neorganicheskoi Khimii 35, 882, 1990; COD 1535632). The relaxed volume is 3.5% smaller. In the measured cell, the relaxed fractional coordinates put every atom within 0.07 Å of its measured place."], "notes_on_the_results": {"notes": ["Relaxed TiBr₄: space group Pa-3, 40 atoms in the primitive cell, 34.42 Å³ per atom, 3.55 g/cm³", "Neighbours: Ti has 4 Br (1 at 2.31 and 3 at 2.32 Å) [TiBr₄ tetrahedron]. Br1 has 1 Ti at 2.31 Å. Br2 has 1 Ti at 2.32 Å.", "The strongest bonds, judged by their lengths, form separate TiBr₄ groups, and the shortest contact between those is Br–Br at 3.91 Å.", "Formation energy: −1.243 eV per atom, from hcp Ti (space group P6_3/mmc) and solid Br₂ (space group Cmce).", "Magnetism: no moments survive from a start with parallel spins.", "Band gap (OFR2): 2.83 eV, direct, at Γ."]}, "run_times": {"this_calculation": ["The learned potential PET-MAD, first guess at the structure, which DFT may not use (40 atoms): 17 s on 4 vCPUs (AMD EPYC).", "VASP, OFR2 single point (40 atoms, 4 k-points, spin-polarised, light settings): 7.5 min on 16 vCPUs (AMD EPYC).", "The learned potential PET-OMat, finite-difference Hessian to precondition DFT's relaxation, 2 runs (40 atoms): 10 to 11 s each on 4 vCPUs (AMD EPYC).", "VASP, OFR2 relaxation, 2 runs (40 atoms): 29 min (3×3×3 k-mesh, 3 steps) and 5.5 h (4 k-points, 17 steps) on 16 vCPUs.", "VASP, OFR2 single point with band energies (40 atoms, 2×2×2 k-mesh, bands at 20 k-points): 26 min on 16 vCPUs (AMD EPYC).", "Together these used 105 vCPU-hours."]}}